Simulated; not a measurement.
{"formula": "CoSbS2", "space_group": "R-3m", "property": "optical response and colour of a metal", "method": {"name": "r²SCAN", "program": "dft", "known_error": "In our tests on 21 metals, its reflectance near 633 nm missed the measured one by 4 percentage points in the median, but by 19 to 28 in copper, TiN and AuAl₂, and in an earlier test by 38 in VN."}, "notes": ["The spectrum is that of independent particles, without local fields or spin–orbit coupling. The free electrons' damping isn't calculated, but taken as 0.1 eV. The transitions between bands are smeared by 0.1 eV, and their lifetimes, which would smooth peaks and dips, are left out.", "A reflectance is a flat surface's at normal incidence, and the colour is that of its mirror reflection in daylight. They and ε are means over polarisations. The film is free-standing and has that mean ε, and the sunlight is AM1.5G. The sphere is far smaller than the wavelength, and a value for a range is a mean over photon energy. The dip is the lowest clear local minimum from 390 to 750 nm, and its place is only rough.", "The lowest plasmon is taken as the first energy at which ε₁ rises through zero with an ε₂ under 2, or under 5 if that zero is sharp. The strongest peak of energy loss can lie far higher. Over 8 eV ε₁ often grazes zero, so the plasmon can be many eV wide, and another zero could have counted. Its energy hasn't been tested against measurement."], "structure": {"cell": {"a": 3.364, "c": 23.197}, "sites": [["Co", "3a", 0, 0, 0], ["Sb", "3b", 0, 0, 0.5], ["S", "6c", 0, 0, 0.3825]], "relaxed_in": "r²SCAN", "starting_structure": "a calculated one from the Alexandria database"}, "values": {"unscreened_plasma_energy_of_free_electrons_eV": 5.26, "least_unscreened_plasma_energy_over_polarisations_eV": 1.65, "polarisation_of_plasmon_and_onset": "across c", "lowest_plasmon_eV": 20.45, "interband_onset_eV": 0.3, "reflectance_percent": {"450 nm": 58, "550 nm": 50, "633 nm": 51, "650 nm": 51}, "permittivity_at_633_nm": {"ε1": 1.9, "ε2": 17}, "dip_in_reflectance": {"wavelength_nm": 570, "reflectance_percent": 48}, "interband_ε2": {"0.5 eV": 2.1, "0.75 eV": 4.8, "1 eV": 13, "1.25 eV": 18, "1.5 eV": 20, "2 eV": 16, "3 eV": 13, "5 eV": 6.0}, "colour_CIELAB": {"L*": 77, "a*": 0, "b*": -6, "C*": 6}, "sunlight_absorbed_by_an_opaque_piece_percent": 43, "daylight_through_a_10_nm_film_percent": 26, "width_of_hyperbolic_range_eV": 0.59, "absorption_of_a_small_sphere_in_water_um2_per_um3": {"400 to 700 nm": 15, "700 to 1350 nm": 5.9}, "mean_interband_ε2_from_800_to_2500_nm": 12}, "ground_state": {"method": "r²SCAN", "program": "dft", "energy_above_hull_meV_per_atom": 56, "magnetic_order": "none"}, "notes_on_the_results": {"notes": ["The free electrons' plasma energy is 5.26 eV (6.3 across c and 1.7 along c). The plasmon is given for light polarised across c, where the crystal conducts best. That polarisation's ε₁ first rises through zero at 2.17 eV, but with an ε₂ of 18 that is too damped to count as a plasmon. The lowest zero that is sharp, or has little loss, is the plasmon at 20.45 eV.", "Up to 8 eV, the mean ε₂ of the transitions between bands has local peaks of 20 at 1.4 eV, 19 at 2.4 eV and 5.7 at 6.4 eV. For light polarised across c, the ε₂ of the transitions between bands first reaches 1 at 0.30 eV. A clear window, in which it stays under 1 just above the plasmon, is looked for only where the plasmon lies under 5 eV.", "At 633 nm, by axis, ε is −1.5 + 18i across c and 8.8 + 17i along c. Depending on the polarisation, it reflects 53% across c and 46% along c, a contrast of 8 points by the unrounded values.", "The absorption of a small sphere of it in water has no strong, clear peak between 0.5 and 5 eV, but rises to 96 μm² per μm³ by 5 eV. The sphere's plasmon needs ε₁ near −3.5 and a small ε₂.", "From 0.36 eV to 0.95 eV the crystal is hyperbolic: ε₁ is negative for one polarisation and positive for another, and in both larger in size than ε₂. The loss matters least at 0.58 eV, where ε is −93 + 22i across c and 20 + 3.7i along c. Its lower end is set by the positive ε₁, and just beyond it ε is 5.7 + 7.0i along c. Its upper end is set by the negative ε₁, and just beyond it ε is −16 + 16i across c."]}, "run_times": {"this_property": ["r²SCAN single point with independent-particle optics (4 atoms, 1,024 k-points, 51 bands, k·p interpolation between the k-points): 35 s on 4 vCPUs (AMD EPYC)."]}}